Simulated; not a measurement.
{"formula": "CoCrWO6", "space_group": "P4_2nm", "property": "phonon spectrum", "method": {"name": "harmonic phonons by finite displacements in r²SCAN+U", "program": "The DFT code for the forces and phonopy 4.13 for the interpolation, with our own scripts for the force constants and sums", "known_error": "In our tests of r²SCAN on magnetic insulators, mostly with a U, the highest optical frequency at Γ, without any longitudinal shift, was typically 1% from the measured one and at worst 35% (17 crystals), and the entropy, which lacks the spins' part, up to 22% too low (4)."}, "notes": ["The force constants are from frozen waves at 8 distinct wavevectors, on a superlattice that is at least 9 Å across.", "Its magnetic state has less symmetry than its space group, as has any distortion that comes with it, which can split modes, and where it makes two kinds of one named point, the softer is listed.", "The LO–TO splitting is from Born charges and ε∞ found by perturbation theory with PBEsol+U, on the crystal as relaxed in PBEsol+U, with a U of 3.32 eV on Co, 2.8 eV on Cr and 6.2 eV on W, so the longitudinal modes and the highest frequency are less sure than the rest.", "On a superlattice under 10 Å across the displacements may be off by 5% or more, since it has few of the long waves on which they rest.", "The sums over the modes are given whether or not the crystal survives to each temperature, and leave out anharmonicity, thermal expansion and the spins' part.", "An instability between the calculated wavevectors could be missed, as could a weak one to a uniform strain.", "The Debye temperature is that of a Debye spectrum with the same mean frequency, and can lie far from the usual one, which rests on the sound waves.", "The dispersion's lines are in the reciprocal axes of the conventional cell, and run from Γ up to the wave that doubles the primitive cell. A point with * is interpolated, which is least sure for the lowest branches, and can make a real mode imaginary. At ζ = 0 the longitudinal modes have their shift for that direction. On a superlattice under 10 Å across, a low mode with * can be off by half or more, as one was in our test of HfVGe. The moments make some equivalent directions unlike. Each line is only one of those, and its indices don't say which.", "The values leave out spin–orbit coupling.", "The remaining notes are on the crystal's structure and ground state.", "In our tests on oxides, the gap in r²SCAN with a U missed measured ones by 0.5 eV on average, and was about as often too wide as too narrow.", "r²SCAN+U can choose the wrong magnetic order, or give one to a crystal that really has none."], "structure": {"cell": {"a": 4.535, "c": 8.787}, "sites": [["Co", "2a", 0, 0, 0], ["Cr", "2a", 0, 0, 0.3312], ["W", "2a", 0, 0, 0.6637], ["O", "4c", 0.1922, 0.1922, 0.8307], ["O", "4c", 0.1971, 0.1971, 0.1628], ["O", "4c", 0.2006, 0.2006, 0.5061]], "relaxed_in": "r²SCAN+U (U = 2.3 eV on Co, 1 eV on Cr and 3 eV on W)", "starting_structure": "a calculated one from the Alexandria database"}, "values": {"has_imaginary_modes": false, "highest_frequency_cm-1": 861, "optical_frequencies_at_gamma_cm-1": [95, 96, 150, 178, 214, 216, 234, 235, 250, 256, 277, 284, 294, 295, 310, 314, 333, 334, 348, 350, 351, 369, 375, 376, 378, 428, 448, 455, 455, 462, 466, 481, 486, 531, 531, 538, 538, 554, 558, 583, 619, 621, 641, 671, 672, 685, 687, 697, 768, 850, 861], "frequencies_at_zone_boundary_cm-1": {"Z": [68, 68, 76, 76, 139, 139, 189, 189, 204, 204, 224, 224, 264, 264, 308, 308, 321, 321, 327, 327, 337, 337, 346, 346, 369, 369, 377, 377, 440, 440, 453, 453, 484, 484, 500, 500, 531, 531, 561, 561, 577, 577, 592, 592, 629, 629, 679, 679, 688, 688, 768, 768, 856, 856], "M": [104, 104, 108, 108, 137, 137, 194, 194, 209, 209, 261, 261, 275, 275, 283, 283, 301, 301, 308, 308, 354, 354, 362, 362, 366, 366, 371, 371, 416, 416, 462, 462, 469, 469, 501, 501, 535, 535, 537, 537, 543, 543, 553, 553, 629, 629, 678, 678, 722, 722, 758, 758, 852, 852], "A": [107, 107, 113, 114, 162, 167, 167, 169, 242, 242, 251, 256, 259, 259, 280, 280, 291, 302, 313, 314, 320, 324, 358, 361, 364, 367, 391, 392, 416, 418, 466, 468, 473, 478, 498, 499, 536, 537, 540, 542, 546, 552, 568, 574, 594, 600, 685, 687, 719, 722, 756, 762, 851, 853], "R": [114, 114, 142, 142, 169, 169, 186, 186, 220, 220, 238, 238, 252, 252, 282, 282, 298, 298, 331, 331, 338, 338, 346, 346, 362, 362, 395, 395, 427, 427, 459, 459, 482, 482, 493, 493, 509, 509, 551, 551, 585, 585, 619, 619, 645, 645, 666, 666, 722, 722, 738, 738, 850, 850], "X": [120, 120, 142, 142, 155, 155, 188, 188, 201, 201, 235, 235, 263, 263, 285, 285, 306, 306, 338, 338, 343, 343, 357, 357, 371, 371, 382, 382, 433, 433, 461, 461, 466, 466, 490, 490, 506, 506, 549, 549, 584, 584, 607, 607, 659, 659, 670, 670, 717, 717, 739, 739, 852, 852]}, "dispersion_cm-1": {"(ζ, 0, 0)": {"ζ = 0": [0, 0, 0, 95, 96, 150, 178, 214, 216, 234, 250, 255, 256, 277, 284, 295, 299, 314, 315, 334, 337, 348, 350, 351, 369, 375, 376, 408, 428, 448, 455, 459, 462, 466, 481, 491, 531, 531, 538, 542, 554, 558, 583, 619, 641, 665, 672, 685, 687, 697, 762, 768, 850, 861], "ζ = 1/4*": [74, 97, 110, 117, 121, 149, 179, 199, 207, 216, 239, 247, 250, 274, 300, 303, 305, 311, 321, 331, 333, 344, 353, 361, 367, 368, 383, 398, 428, 439, 455, 459, 466, 468, 489, 491, 515, 516, 546, 554, 569, 574, 585, 617, 649, 661, 665, 685, 697, 698, 752, 763, 849, 860], "ζ = 1/2": [120, 120, 142, 142, 155, 155, 188, 188, 201, 201, 235, 235, 263, 263, 285, 285, 306, 306, 338, 338, 343, 343, 357, 357, 371, 371, 382, 382, 433, 433, 461, 461, 466, 466, 490, 490, 506, 506, 549, 549, 584, 584, 607, 607, 659, 659, 670, 670, 717, 717, 739, 739, 852, 852]}, "(ζ, ζ, 0)": {"ζ = 0": [0, 0, 0, 95, 96, 150, 178, 214, 216, 235, 250, 255, 256, 277, 284, 295, 300, 311, 318, 333, 337, 348, 350, 351, 369, 375, 377, 408, 428, 448, 455, 459, 462, 466, 482, 490, 531, 531, 538, 543, 554, 558, 583, 620, 641, 666, 672, 685, 687, 697, 759, 768, 850, 861], "ζ = 1/4*": [78, 96, 108, 136, 143, 157, 193, 197, 206, 225, 231, 237, 263, 265, 284, 292, 306, 322, 326, 331, 338, 340, 349, 358, 361, 369, 384, 410, 413, 433, 453, 465, 466, 468, 490, 495, 505, 536, 542, 548, 552, 565, 585, 618, 627, 658, 669, 677, 702, 718, 742, 775, 850, 856], "ζ = 1/2": [104, 104, 108, 108, 137, 137, 194, 194, 209, 209, 261, 261, 275, 275, 283, 283, 301, 301, 308, 308, 354, 354, 362, 362, 366, 366, 371, 371, 416, 416, 462, 462, 469, 469, 501, 501, 535, 535, 537, 537, 543, 543, 553, 553, 629, 629, 678, 678, 722, 722, 758, 758, 852, 852]}, "(0, 0, ζ)": {"ζ = 0": [0, 0, 0, 95, 96, 150, 178, 214, 216, 234, 235, 250, 256, 284, 294, 295, 307, 310, 314, 333, 334, 348, 350, 351, 369, 376, 377, 378, 428, 448, 455, 455, 466, 481, 486, 531, 531, 538, 538, 539, 555, 583, 604, 619, 621, 641, 671, 672, 685, 692, 738, 768, 850, 861], "ζ = 1/4*": [39, 39, 75, 90, 92, 161, 174, 208, 210, 224, 229, 230, 253, 291, 301, 301, 307, 314, 317, 331, 332, 347, 348, 355, 360, 376, 378, 378, 432, 446, 454, 454, 478, 482, 485, 522, 531, 531, 547, 547, 568, 581, 608, 609, 613, 638, 676, 676, 686, 690, 750, 771, 852, 860], "ζ = 1/2": [68, 68, 76, 76, 139, 139, 189, 189, 204, 204, 224, 224, 264, 264, 308, 308, 321, 321, 327, 327, 337, 337, 346, 346, 369, 369, 377, 377, 440, 440, 453, 453, 484, 484, 500, 500, 531, 531, 561, 561, 577, 577, 592, 592, 629, 629, 679, 679, 688, 688, 768, 768, 856, 856]}}, "density_of_states": {"bin_width_cm-1": 50, "percent_of_modes": [0, 2, 7, 6, 8, 6, 13, 9, 4, 11, 6, 8, 4, 6, 4, 3, 1, 3]}, "mean_frequency_cm-1": 421, "mean_frequency_by_element_cm-1": {"Co": 323, "Cr": 315, "W": 185, "O": 494}, "debye_temperature_of_the_mean_frequency_K": 807, "widest_gap_cm-1": 73, "branch_groups": [{"branches": 52, "range_cm-1": [0, 775], "kinetic_energy_percent": {"O": 65, "Co": 12, "Cr": 12, "W": 12}}, {"branches": 2, "range_cm-1": [848, 861], "kinetic_energy_percent": {"O": 98}}], "zero_point_energy_meV_per_atom": 78.3, "vibrational_free_energy_meV_per_atom": {"50 K": 78, "100 K": 77, "200 K": 72, "298 K": 59, "600 K": -12, "1000 K": -160}, "vibrational_entropy_J_per_K_mol_atoms": {"50 K": 0.5, "100 K": 2.6, "200 K": 8.8, "298 K": 15.0, "600 K": 29.3, "1000 K": 41.3}, "isochoric_heat_capacity_J_per_K_mol_atoms": {"50 K": 1.4, "100 K": 5.3, "200 K": 13.0, "298 K": 17.6, "600 K": 22.6, "1000 K": 24.0}, "isochoric_specific_heat_at_298_K_J_per_g_K": 0.406, "mean_on_site_force_constant_N_per_m": {"Co": 416, "Cr": 349, "W": 544, "O": 261}, "rms_displacement_along_one_axis_at_298_K_Å": {"Co": 0.05, "Cr": 0.053, "W": 0.049, "O": 0.066}, "rms_displacement_along_one_axis_at_0_K_Å": {"Co": 0.033, "Cr": 0.035, "W": 0.025, "O": 0.051}, "rms_displacement_by_axis_at_298_K_Å": {"Co": {"c": 0.047, "perpendicular to c": 0.051}, "Cr": {"c": 0.049, "perpendicular to c": 0.055}, "W": {"c": 0.046, "perpendicular to c": 0.051}, "O": {"c": 0.061, "perpendicular to c": 0.069}}}, "ground_state": {"method": "r²SCAN+U", "program": "dft", "energy_above_hull_meV_per_atom": 50, "magnetic_order": "antiferromagnetic"}, "notes_on_the_results": {"notes": ["The optical frequencies at Γ are without the shift of the longitudinal modes, which takes none above the highest.", "The zone's boundary is listed only where a wave doubles the cell. The softest mode there has 62% of its kinetic energy on W, 16% on O and 12% on Co, and moves the atoms mostly perpendicular to c. W moves furthest.", "The forces are those of its calculated antiferromagnetic order at 0 K."]}, "run_times": {"this_property": ["r²SCAN+U single point, 132 runs (spin-polarised): from 27 s (18 atoms, 128 k-points) to 3.9 min (36 atoms, 64 k-points) on 16 vCPUs, summing to 3.9 h.", "PBEsol+U single point, 3 runs (18 atoms, spin-polarised): from 28 s (48 k-points) to 89 s (256 k-points) on 4 vCPUs (Intel Xeon), summing to 2.8 min.", "PBEsol+U relaxation (18 atoms, 100 k-points, spin-polarised, 8 steps): 19 s on 16 vCPUs (AMD EPYC).", "PBEsol+U single point with band energies, 2 runs (18 atoms, 192 k-points, spin-polarised): 26 s (bands at 43 k-points) and 40 s (bands at 142 k-points) on 16 vCPUs (Intel Xeon).", "PBEsol+U single point with band energies, 4 runs (18 atoms, 192 k-points, spin-polarised): from 27 s (bands at 16 k-points) to 41 s (bands at 8 k-points) on 4 vCPUs, summing to 2.1 min.", "PBEsol+U DFPT permittivity and Born charges with their ground state (18 atoms, 128 k-points, further k-points of its own for the field's response, spin-polarised): 2.8 min on 16 vCPUs (Intel Xeon).", "phonopy, phonon spectrum and thermal properties from given force constants (18 atoms): 7 s on 4 vCPUs (Intel Xeon).", "phonopy, phonon density of states from given force constants (18 atoms): 3 s on 4 vCPUs (Intel Xeon).", "phonopy, phonon dispersion from given force constants (18 atoms): 2 s on 4 vCPUs (Intel Xeon).", "Together these used 64 vCPU-hours."]}}